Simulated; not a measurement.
{"formula": "C15H16O4S", "space_group": "P-1", "property": "Bader charges", "method": {"name": "r²SCAN+rVV10, with Bader's analysis of the density", "program": "our DFT code", "known_error": "In our tests on over 100 crystals, our DFT code's and VASP's mean charges of an element differed by 0.01 e in the median, and by about 0.3 e at most, in perchlorates, where our DFT code's match a calculation with all the electrons."}, "notes": ["Sites are numbered by element in the order of the structure's list, and are given only where an element's atoms differ by 0.05 e or more.", "A Bader charge is not an oxidation state: in a salt it's usually smaller, and in an alloy it also counts how the atoms share the space.", "Our own script averages the atoms' charges, and gives any maximum of the density on a bond between two like atoms of a non-metal or metalloid to those atoms.", "The remaining notes are on the crystal's structure and ground state.", "In a crystal of molecules, the gap in r²SCAN+rVV10 was typically 35 to 45% narrower than by G₀W₀ in our tests."], "structure": {"cell": {"a": 7.684, "b": 8.634, "c": 10.664, "alpha": 94.23, "beta": 96.93, "gamma": 108.01}, "sites": [["C", "2i", 0.0221, 0.2777, 0.0789], ["C", "2i", 0.0553, 0.5964, 0.7343], ["C", "2i", 0.0601, 0.3341, 0.2086], ["C", "2i", 0.1365, 0.7091, 0.9928], ["C", "2i", 0.1334, -0.0132, 0.3534], ["C", "2i", 0.1513, 0.2089, 0.017], ["C", "2i", 0.2105, 0.5823, 0.8087], ["C", "2i", 0.231, 0.8988, 0.4383], ["C", "2i", 0.2534, 0.6394, 0.9379], ["C", "2i", 0.2585, 0.7549, 0.3904], ["C", "2i", 0.2964, 0.961, 0.5655], ["C", "2i", 0.3464, 0.6715, 0.4688], ["C", "2i", 0.3866, 0.8796, 0.6451], ["C", "2i", 0.408, 0.7334, 0.595], ["C", "2i", 0.403, 0.0607, 0.826], ["H", "2i", 0.0248, 0.5523, 0.6338], ["H", "2i", -0.0012, 0.9028, 0.3077], ["H", "2i", 0.0767, 0.1177, -0.0636], ["H", "2i", 0.111, 0.0901, 0.4064], ["H", "2i", 0.1681, 0.7536, 0.0935], ["H", "2i", 0.2554, 0.3066, 0.9814], ["H", "2i", 0.1824, 0.3241, 0.2651], ["H", "2i", 0.2084, 0.7055, 0.2916], ["H", "2i", 0.214, 0.0331, 0.2784], ["H", "2i", 0.2264, 0.1535, 0.084], ["H", "2i", 0.2524, 0.0292, 0.8111], ["H", "2i", 0.279, 0.0751, 0.6012], ["H", "2i", 0.3654, 0.5576, 0.434], ["H", "2i", 0.3743, 0.627, 0.9942], ["H", "2i", 0.4648, 0.1755, 0.7877], ["H", "2i", 0.4535, 0.0735, 0.9273], ["O", "2i", 0.2527, 0.3773, 0.6329], ["O", "2i", 0.4554, 0.9304, 0.7693], ["O", "2i", 0.4842, 0.4598, 0.83], ["O", "2i", 0.4941, 0.6511, 0.678], ["S", "2i", 0.3586, 0.4985, 0.7363]], "relaxed_in": "r²SCAN+rVV10", "starting_structure": "a measured one from the Crystallography Open Database"}, "values": {"mean_charges_e": {"C": 0.07, "H": 0.05, "O": -1.29, "S": 3.19}, "charges_of_unlike_sites_e": {"C1": -0.01, "C2": -0.01, "C3": -0.02, "C4": -0.02, "C5": -0.02, "C6": -0.02, "C7": -0.21, "C8": 0.01, "C9": -0.01, "C10": -0.02, "C11": -0.01, "C12": 0.0, "C13": 0.56, "C14": 0.41, "C15": 0.45, "H1": 0.1, "H2": 0.02, "H3": 0.02, "H4": 0.03, "H5": 0.05, "H6": 0.06, "H7": 0.08, "H8": 0.04, "H9": 0.03, "H10": 0.03, "H11": 0.04, "H12": 0.08, "H13": 0.08, "H14": 0.11, "H15": 0.07, "H16": 0.04, "O1": -1.37, "O2": -1.16, "O3": -1.38, "O4": -1.23}, "mean_basin_volumes_Å3": {"C": 10.2, "H": 6.6, "O": 16.3, "S": 5.7}}, "ground_state": {"method": "r²SCAN+rVV10", "program": "our DFT code", "energy_above_hull_meV_per_atom": 205, "magnetic_order": "none"}, "notes_on_the_results": {"notes": ["The remaining notes are on the crystal's structure and ground state.", "Its volume ends 9% smaller than in the measured structure from which it began. The calculation leaves out thermal and zero-point expansion."]}, "run_times": {"this_property": ["Our DFT code, r²SCAN+rVV10 single point with Bader charges (72 atoms, 60 k-points): 49 s on 16 vCPUs (AMD EPYC)."]}}